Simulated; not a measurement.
{"formula": "Pd2PtB", "space_group": "Imm2", "property": "plasma frequency and Fermi velocity", "method": {"name": "r²SCAN", "program": "The DFT code and BoltzTraP2 26.3.1", "known_error": "In our tests on 28 metals, its plasma frequencies missed the measured ones by 13% in the median and were mostly too high, most of all in the magnets Fe and FeSn, at 1.7 and 2.6 times the measured."}, "notes": ["BoltzTraP2 interpolated the bands from 677 irreducible k-points. The sums over the Fermi surface are at 300 K, without spin–orbit coupling. The plasma frequency is Drude's, unscreened. All electrons are taken to have one mean free path λ, which isn't calculated. Correlations that make electrons heavier are left out."], "structure": {"cell": {"a": 2.833, "b": 7.731, "c": 4.851}, "sites": [["Pd", "4d", 0, 0.179, 0], ["Pt", "2a", 0, 0, 0.4951], ["B", "2b", 0, 0.5, 0.3168]], "relaxed_in": "r²SCAN", "starting_structure": "a calculated one from the Alexandria database"}, "values": {"plasma_frequency_eV": 5.55, "rms_fermi_velocity_1e5_m_per_s": 6.55, "resistivity_times_mean_free_path_1e-16_ohm_m2": 11.2, "lowest_plasma_frequency_eV": 5.01, "highest_plasma_frequency_eV": 6.18, "resistivity_times_mean_free_path_along_best_axis_1e-16_ohm_m2": 9.6, "resistivity_times_mean_free_path_along_worst_axis_1e-16_ohm_m2": 14.7}, "ground_state": {"method": "r²SCAN", "program": "dft", "energy_above_hull_meV_per_atom": 20, "magnetic_order": "none"}, "notes_on_the_results": {"notes": ["The plasma frequency is 6.18 eV along c, 5.40 along a and 5.01 along b, with a root mean square of 5.55. On their own k-mesh, these sums have 0.36 states per eV and atom at the Fermi level.", "The resistivity times λ is 9.60 × 10⁻¹⁶ Ω m² along c, 10.4 along a and 14.7 along b, with a harmonic mean of 11.2."]}, "run_times": {"this_property": ["r²SCAN single point with band energies, 3 runs (4 atoms, 864 k-points): from 13 s (bands at 221 k-points) to 21 s (bands at 677 k-points) on 4 vCPUs (AMD EPYC), summing to 53 s.", "BoltzTraP2, band interpolation and Boltzmann transport, 2 runs (4 atoms, 4 bands): 9 s (221 irreducible k-points) and 10 s (677 irreducible k-points) on 4 vCPUs (AMD EPYC).", "Together these used 4.8 vCPU-minutes."]}}